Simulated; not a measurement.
{"formula": "BiScSe2", "space_group": "R-3m", "property": "relaxed structure and formation energy", "method": {"name": "r²SCAN+rVV10", "program": "dft", "known_error": "On compounds with a large volume per atom in our tests, it missed measured formation enthalpies by 0.06 eV per atom and volumes by 1.7% on average. Its competing phases and elements may have used any of our builds. Put on one zero, their energies agreed within 0.13 meV per atom in nine of ten, but about one magnetic run in fifty ended in another state."}, "notes": ["A learned potential took the relaxation's first steps, and DFT finished it. No distortion of lower symmetry was looked for, except any that an order of spins or orbitals brings, so the crystal may be unstable against one.", "The values with spin–orbit coupling rest on a further run, with no atom moved. All the others leave it out.", "The hull is built from a list of measured and predicted phases of these elements, in the same method. Most of those were relaxed by a learned potential and then loosely by DFT, which in a few left the potential's cell as it was.", "In our tests the cohesive energies of 22 transition metals missed by 0.4 eV per atom on average, and a compound carries its elements' errors in proportion.", "Without spin–orbit coupling, which lowers free atoms of Tl, Pb, Bi and Po, the cohesive energy is too high.", "The states at the Fermi level are averaged over about 0.1 eV.", "Our list of phases has no other structure of this formula, so none was compared."], "values": {"formation_energy_eV_per_atom": -1.231, "energy_above_hull_meV_per_atom": 96, "cohesive_energy_eV_per_atom": 4.27, "band_gap_eV": 0.0, "states_at_fermi_level_per_eV_per_atom": 0.15, "unenhanced_sommerfeld_coefficient_mJ_per_K2_per_mol_of_atoms": 0.36, "density_g_per_cm3": 6.29, "volume_Å3_per_atom": 27.2, "magnetic_order": "none", "formation_energy_with_spin_orbit_eV_per_atom": -1.228, "band_gap_with_spin_orbit_eV": 0.0, "states_at_fermi_level_with_spin_orbit_per_eV_per_atom": 0.18, "dimensions_of_bonding": 3, "is_polar": false, "nearest_neighbours_Å": {"Sc–Se": 2.67, "Bi–Se": 2.87}, "neighbours": {"Bi": "2 Se at 2.87 Å (180° apart)", "Sc": "6 Se at 2.67 Å [ScSe₆ octahedron]", "Se": "3 Sc at 2.67 Å and 1 Bi at 2.87 Å"}, "shortest_distances_of_other_pairs_Å": {"Bi–Bi": 3.77, "Sc–Sc": 3.77}, "lowest_mixture_of_other_formulas": [{"formula": "Sc2Se3", "space_group": "Fddd", "share_of_atoms": 0.625, "formation_energy_eV_per_atom": -1.976, "structure_is_from": "the Materials Project"}, {"formula": "Bi2Se3", "space_group": "R-3m", "share_of_atoms": 0.208, "formation_energy_eV_per_atom": -0.439, "structure_is_from": "the Materials Project"}, {"formula": "Bi", "share_of_atoms": 0.167}], "energy_above_that_mixture_meV_per_atom": 96}, "structure": {"cell": {"a": 3.775, "c": 26.456}, "sites": [["Bi", "3a", 0, 0, 0], ["Sc", "3b", 0, 0, 0.5], ["Se", "6c", 0, 0, 0.1086]], "relaxed_in": "r²SCAN+rVV10", "before_relaxation": {"source": "a calculated one from the Alexandria database", "space_group": "R-3m", "cell": {"a": 3.812, "c": 26.681}, "sites": [["Bi", "3a", 0, 0, 0], ["Sc", "3b", 0, 0, 0.5], ["Se", "6c", 0, 0, 0.1088]]}}, "notes_on_the_results": {"notes": ["Through its 6 Se, Sc shares edges with 6 Sc. That count leaves out Bi.", "The formation energy is relative to rhombohedral Bi, hcp Sc (ferromagnetic in r²SCAN+rVV10, unlike the real metal; the moments lower that metal by about 40 meV per Sc atom) and trigonal Se.", "No lower state came from starting with parallel spins."]}, "run_times": {"relaxation_and_ground_state": ["The learned potential PET-MAD, first guess at the structure, which DFT may not use (4 atoms): 19 s on 4 vCPUs (Intel Xeon).", "r²SCAN+rVV10 single point, 4 runs (4 atoms): from 5 s (432 k-points, spin-polarised, light settings) to 7 s (432 k-points, light settings) on 4 vCPUs, summing to 23 s.", "r²SCAN+rVV10 relaxation (4 atoms, 432 k-points, 6 steps): 15 s on 4 vCPUs (Intel Xeon 6975P-C).", "r²SCAN+rVV10 relaxation (4 atoms, 2,700 k-points, 4 steps): 3 s on one H100 GPU.", "r²SCAN+rVV10 single point with band energies (4 atoms, 512 k-points, bands at 267 k-points): 17 s on 4 vCPUs (Intel Xeon 6975P-C).", "r²SCAN+rVV10 single point with density of states (4 atoms, 1,350 k-points): 20 s on 4 vCPUs (AMD EPYC).", "r²SCAN+rVV10+SOC single point with density of states (4 atoms, 1,350 k-points): 15 s on 16 vCPUs (AMD EPYC).", "Together these used 10 vCPU-minutes and 3 s of an H100."]}}